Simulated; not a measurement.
{"formula": "BaPdInGe2", "space_group": "I4mm", "property": "electric field gradients and quadrupole couplings", "method": {"name": "r²SCAN", "program": "our DFT code", "known_error": "In our tests on 74 crystals, 83 quadrupole couplings of various elements lay typically 10% from the measured ones, and within 25% four times in five, though small ones can be far off."}, "notes": ["The gradients are for atoms at rest. Vzz is the tensor's principal value of largest size. A coupling is the size of eQVzz/h, for the isotope's tabulated quadrupole moment Q (Stone, IAEA, INDC(NDS)-0833, 2021).", "Spin–orbit coupling is left out, which can move the gradients at and beside In. In our tests it moved some heavy elements' by next to nothing, and Bi's in Bi₂Se₃ by over half.", "The gradient at Pd is what is left of large parts that cancel. In our repeats of gradients over 0.3 × 10²¹ V/m² that passed our other checks, our DFT code's and VASP's sizes differed by over a quarter at 3 of 36 sites of Pd and 12 of 55 of Pt."], "caution": "Some of these results are doubtful; see the notes after them.", "values": {"sites": {"Ba": {"Vzz_1e21_V_per_m2": 1.21, "asymmetry": 0.0, "isotope": "137Ba", "quadrupole_coupling_size_MHz": 6.9, "highest_NQR_line_MHz": 3.45}, "Pd": {"Vzz_1e21_V_per_m2": -0.79, "asymmetry": 0.0, "isotope": "105Pd", "quadrupole_coupling_size_MHz": 12.6, "highest_NQR_line_MHz": 3.78}, "In": {"Vzz_1e21_V_per_m2": -8.18, "asymmetry": 0.0, "Vzz_axis": "along c (towards a neighbouring Pd)", "isotope": "115In", "quadrupole_coupling_size_MHz": 153, "highest_NQR_line_MHz": 25.5}, "Ge": {"Vzz_1e21_V_per_m2": 10.4, "asymmetry": 0.74, "isotope": "73Ge", "quadrupole_coupling_size_MHz": 49.4, "highest_NQR_line_MHz": 7.87}}}, "structure": {"cell": {"a": 4.703, "c": 10.706}, "sites": [["Ba", "2a", 0, 0, 0], ["Pd", "2a", 0, 0, 0.3488], ["In", "2a", 0, 0, 0.6053], ["Ge", "4b", 0, 0.5, 0.2573]], "relaxed_in": "r²SCAN", "starting_structure": "a calculated one from the Open Quantum Materials Database"}, "ground_state": {"method": "r²SCAN", "program": "our DFT code", "energy_above_hull_meV_per_atom": 51, "magnetic_order": "none"}, "notes_on_the_results": {"notes": ["By Löwdin's projections, In's p orbital along the axis of Vzz holds 0.73 electrons, and the two across it 0.61 each on average. These counts move charge from anions to cations, so they compare only between sites with like neighbours, and to about 0.03 electron. In our tests an imbalance of under 0.2 electron followed the gradient poorly.", "At Ba, Pd and Ge, a coarser mesh of k-points may change the gradient by up to a quarter, or by 0.04 × 10²¹ V/m² where it is small."]}, "run_times": {"this_property": ["Our DFT code, r²SCAN single point with electric field gradients (5 atoms, 3,888 k-points): 13 s on 16 vCPUs (AMD EPYC).", "Our DFT code, r²SCAN single point with electric field gradients (5 atoms, 1,600 k-points): 28 s on 4 vCPUs (AMD EPYC).", "Our DFT code, r²SCAN single point (5 atoms, 864 k-points): 28 s on 4 vCPUs (AMD EPYC).", "Together these used 7.2 vCPU-minutes."]}}